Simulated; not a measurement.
{"formula": "MnIrTe4", "space_group": "P2/m", "property": "altermagnetism and spin splitting", "method": {"name": "r²SCAN+rVV10", "program": "dft", "known_error": "Its classing of a given order agreed with a second analysis for all 137 antiferromagnets in our tests, so it is as sure as the calculated order and structure."}, "notes": ["These values belong to the calculated collinear order, which may well not be the real one, and another order would have others.", "The values leave out spin–orbit coupling.", "The remaining notes are on the crystal's structure and ground state.", "r²SCAN+rVV10 can give a metal moments that are too large, or that the real one lacks, and can choose the wrong order."], "values": {"is_altermagnet": false, "largest_spin_moment_within_a_sphere_μB": 3.68}, "structure": {"cell": {"a": 5.558, "b": 3.984, "c": 6.875, "beta": 90.74}, "sites": [["Mn", "1a", 0, 0, 0], ["Ir", "1f", 0, 0.5, 0.5], ["Te", "2m", 0.2536, 0, 0.3483], ["Te", "2n", 0.2519, 0.5, 0.8306]], "relaxed_in": "r²SCAN+rVV10", "starting_structure": "a calculated one from the Alexandria database"}, "ground_state": {"method": "r²SCAN+rVV10", "program": "dft", "energy_above_hull_meV_per_atom": 40, "magnetic_order": "antiferromagnetic"}, "notes_on_the_results": {"notes": ["In the calculated order, spins are parallel out to 3.98 Å, and opposed in all of the Mn–Mn pairs at 5.56 Å and in all at 6.84 Å. The real crystal's pattern can be another.", "It isn't an altermagnet, since a translation takes one spin's atoms to the other's, which makes the two spins' bands the same at every k-point. None of the orders that were searched is one."]}}